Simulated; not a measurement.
{"material": "Ru₂Si on ZnO(0001)", "family": "contacts to zinc oxide and gallium oxide", "design": {"semiconductor": "ZnO", "face": "(0001)", "contact": "Ru2Si"}, "name": "Ru₂Si on ZnO(0001)", "semiconductor": "ZnO", "semiconductor_face": "(0001)", "contact": "Ru2Si", "contact_structure": "Co₂Si type", "contact_space_group": "Pnma", "spin": "none, so any magnetic order is left out", "terminating_element": null, "segregated_element": null, "method": "Periodic cells of alternating semiconductor and contact, each with two interfaces and its own orientation of the contact, which takes the strain. The learned potential PET-MAD chose each cell's endings and arrangement. Our DFT code then relaxed all but the semiconductor's middle in r²SCAN (PAW, 480 eV). A barrier joins r²SCAN's Fermi level to the bulk's HSE06 band edges through the electrostatic potential in that middle, with spin–orbit coupling in the valence edge. It is the named face's, and the interface energy is the mean of that face's and the opposite one's. The interface energy is against the bulk semiconductor and the strained contact, whose strain energy is the learned potential's, at the chemical potentials given, which are in the middle of any range that is left free, and against the pure element for any added atoms. That with no reservoir has each cell at the potentials that favour it least, of those that the two crystals allow. A relaxation has settled once its forces are under 0.12 eV/Å and the next step promises under 0.03 eV, or once they are under 0.35 eV/Å and two steps have gained under 0.03 eV.", "check_against_measurements": {"summary": "This method failed its comparison with measurements on such contacts. Against published electron barriers of 28 contacts on ZnO and β-Ga₂O₃, it was 0.57 eV off (root mean square), and 0.28 eV too low on average. The difference between two contacts was 0.75 eV off, which is worse than the 0.25 eV of predicting none, as it makes barriers vary with the metal far more than measured ones do. Compounds and interface energies are unchecked. That comparison came before the search was made to favour stoichiometric faces, and a rerun of most of its cases was still worse than predicting none. The calculated gaps of ZnO and β-Ga₂O₃ are only 2.50 and 4.19 eV, against a measured 3.35 (as quoted in Allen's thesis, University of Canterbury, 2008) and 4.88 (as quoted by Mock et al., Physical Review B 96, 245205, 2017), so hole barriers are probably too low. So these values are this method's, and aren't known to be a real contact's.", "properties": {}}, "notes": ["with one cell, the barrier is that of the arrangement found, and another search could give a different one", "on this polar face the barrier is rough, as the potential's slope in the semiconductor's middle is followed in a straight line to the face", "every interface is clean and at 0 K; the search lets the outer 3 to 4 Å of each crystal mix, which for a reactive metal can take up most or all of the contact, as that may be only 11 Å thick", "the search is short and can miss the lowest arrangement, and the barriers have no image lowering or band bending", "the k-mesh is shifted to leave out the zone's centre, so states at a band's very edge aren't sampled; a negative barrier means that the Fermi level lies in the band, and its size is rough", "VASP supplied the band edges' small steps from the k-mesh to the true extrema, and the spin–orbit shift", "in choosing the cells, any more or less O than a stoichiometric face has was priced at whichever end of the semiconductor's range of chemical potentials favours it least", "the search could add or remove outer atoms, so the element that meets the contact needn't be the one that usually ends this face"], "caution": "Some of these results are doubtful; see the notes after them.", "electron_barrier_eV": -0.55, "hole_barrier_eV": 3.05, "hse06_band_gap_eV": 2.5, "interface_energy_J_per_m2": 1.48, "interface_energy_with_no_reservoir_J_per_m2": 1.82, "values_are": "means over the cells", "cells_without_a_result": 0, "barrier_standard_error_eV": 0.27, "barrier_standard_error_is": "from the 0.27 eV by which such a contact's cells usually scatter", "chemical_potentials_against_the_elements_eV": {"Zn": -1.64, "O": -1.64, "Ru": -0.3, "Si": -0.6}, "cells": [{"contact_face": "(100)", "contact_strains_percent": [7.0, 0.4], "area_angstrom2": 63.6, "formula": "O63Ru43Si26Zn63", "electron_barrier_eV": -0.55, "hole_barrier_eV": 3.05, "interface_energy_J_per_m2": 1.48, "rough_electron_barrier_at_the_opposite_face_eV": 0.6, "k_mesh": [4, 4, 1], "largest_force_eV_per_angstrom": 0.103, "relaxation_settled": true, "thickest_mixed_layer_angstrom": 0.0, "contact_atoms": 69, "contact_atoms_over_3.6_angstrom_from_the_semiconductors": 43, "structure_from_the_learned_potential": {"lattice_angstrom": [[-1.619, 8.415, 0.0], [-6.478, -5.61, 0.0], [-0.035, -0.322, 38.472]], "species": ["Si", "Si", "Si", "Si", "Ru", "Ru", "Ru", "Ru", "Ru", "Ru", "Ru", "Ru", "Ru", "Si", "Si", "Ru", "Si", "Si", "Si", "Zn", "O", "O", "O", "O", "O", "O", "Zn", "Zn", "O", "Zn", "Zn", "Zn", "Zn", "O", "O", "O", "O", "O", "O", "O", "Zn", "Zn", "Zn", "Zn", "Zn", "Zn", "Zn", "O", "O", "O", "O", "O", "O", "O", "Zn", "Zn", "Zn", "Zn", "Zn", "Zn", "Zn", "O", "O", "O", "O", "O", "O", "O", "Zn", "Zn", "Zn", "Zn", "Zn", "Zn", "Zn", "O", "O", "O", "O", "O", "O", "O", "Zn", "Zn", "Zn", "Zn", "Zn", "Zn", "Zn", "O", "O", "O", "O", "O", "O", "O", "Zn", "Zn", "Zn", "Zn", "Zn", "Zn", "Zn", "O", "O", "O", "O", "O", "O", "O", "Zn", "Zn", "Zn", "Zn", "Zn", "Zn", "Zn", "Zn", "O", "O", "O", "O", "Zn", "O", "O", "O", "Zn", "Zn", "Zn", "Zn", "Zn", "Zn", "O", "O", "O", "O", "O", "O", "Zn", "O", "Zn", "Zn", "Zn", "Zn", "Zn", "Si", "Si", "Ru", "Si", "Si", "Si", "Ru", "Ru", "Ru", "Ru", "Ru", "Ru", "Ru", "Si", "Ru", "Si", "Si", "Ru", "Ru", "Si", "Ru", "Ru", "Ru", "Ru", "Ru", "Ru", "Si", "Si", "Si", "Si", "Ru", "Ru", "Ru", "Ru", "Ru", "Ru", "Ru", "Ru", "Si", "Si", "Si", "Si", "Ru", "Ru", "Ru", "Ru", "Ru", "Ru", "Ru", "Ru"], "cartesian_positions_angstrom": [[-7.675, 1.265, -16.032], [-6.881, -2.914, -15.987], [-3.246, -0.013, -15.563], [-4.306, 4.064, -15.444], [-0.94, 0.383, -15.059], [-2.055, 4.516, -15.025], [-6.41, 3.73, -14.224], [-2.414, -1.843, -14.078], [-2.99, 1.973, -14.082], [-4.992, -0.434, -14.055], [-7.238, 1.262, -13.763], [-6.618, -2.778, -13.651], [-4.038, 4.272, -13.032], [-5.114, 1.99, -12.899], [-4.415, -2.663, -12.782], [-2.48, 0.046, -12.642], [-0.116, 0.411, -12.67], [-6.703, -0.598, -12.48], [-2.027, 3.215, -12.336], [-2.542, 6.236, -12.077], [-4.974, 2.197, -11.201], [-4.65, -2.693, -11.018], [-6.176, -5.27, -11.038], [-3.093, -0.018, -10.826], [-6.453, -0.333, -10.805], [-1.744, 2.825, -10.688], [-4.638, 4.979, -10.179], [-6.638, 1.796, -10.22], [-2.945, 5.768, -10.319], [-6.39, -3.589, -10.162], [-4.633, -0.886, -10.116], [-3.35, 1.746, -10.094], [-1.564, 4.616, -9.758], [-4.878, 4.664, -8.272], [-6.494, 1.838, -8.295], [-6.45, -3.7, -8.242], [-4.853, -0.922, -8.202], [-3.284, 1.884, -8.184], [-1.58, 4.616, -7.88], [-1.628, -0.906, -7.921], [-3.255, 5.662, -7.516], [-6.494, -5.613, -7.569], [-4.908, 2.826, -7.556], [-4.836, -2.795, -7.519], [-3.217, -0.002, -7.486], [-6.426, 0.03, -7.452], [-1.625, 2.697, -7.441], [-4.857, -2.802, -5.572], [-6.464, 0.012, -5.512], [-3.264, 0.018, -5.51], [-4.873, 2.815, -5.598], [0.035, 0.018, -5.568], [-1.62, 2.773, -5.502], [-3.252, 5.594, -5.516], [-6.462, -3.752, -4.891], [-1.627, 4.67, -4.914], [-4.851, -0.943, -4.887], [-6.478, 1.885, -4.892], [-1.607, -0.925, -4.945], [-3.27, 1.876, -4.891], [-4.86, 4.673, -4.898], [-6.478, -3.74, -2.929], [-1.619, 4.675, -2.929], [-4.858, -0.935, -2.929], [-6.478, 1.87, -2.929], [-1.619, -0.935, -2.929], [-3.239, 1.87, -2.929], [-4.858, 4.675, -2.929], [-4.858, -2.805, -2.296], [-6.478, 0.0, -2.296], [-3.239, 0.0, -2.296], [-4.858, 2.805, -2.296], [0.0, 0.0, -2.296], [-1.619, 2.805, -2.296], [-3.239, 5.61, -2.296], [-4.858, -2.805, -0.316], [-6.478, 0.0, -0.316], [-3.239, 0.0, -0.316], [-4.858, 2.805, -0.316], [0.0, 0.0, -0.316], [-1.619, 2.805, -0.316], [-3.239, 5.61, -0.316], [-6.478, -3.74, 0.316], [-1.619, 4.675, 0.316], [-4.858, -0.935, 0.316], [-6.478, 1.87, 0.316], [-1.619, -0.935, 0.316], [-3.239, 1.87, 0.316], [-4.858, 4.675, 0.316], [-6.478, -3.74, 2.296], [-1.619, 4.675, 2.296], [-4.858, -0.935, 2.296], [-6.478, 1.87, 2.296], [-1.619, -0.935, 2.296], [-3.239, 1.87, 2.296], [-4.858, 4.675, 2.296], [-4.858, -2.805, 2.929], [-6.478, 0.0, 2.929], [-3.239, 0.0, 2.929], [-4.858, 2.805, 2.929], [0.0, 0.0, 2.929], [-1.619, 2.805, 2.929], [-3.239, 5.61, 2.929], [-4.86, -2.814, 4.955], [-6.489, 0.024, 4.907], [-3.222, -0.007, 4.905], [-4.872, 2.773, 4.904], [0.001, 0.002, 4.95], [-1.624, 2.809, 4.982], [-3.233, 5.622, 4.917], [-6.477, -3.755, 5.514], [-1.613, 4.716, 5.51], [-4.866, -0.901, 5.464], [-6.48, 1.87, 5.573], [-1.624, -0.935, 5.55], [-3.276, 1.841, 5.506], [-4.824, 4.633, 5.47], [-1.721, 2.845, 7.786], [-4.875, -0.869, 7.439], [-4.783, 4.564, 7.453], [-3.283, 1.831, 7.518], [-1.64, -0.935, 7.549], [-1.628, 8.328, 8.156], [-6.483, 1.864, 7.569], [-1.603, 4.719, 7.534], [-6.504, -3.732, 7.666], [-4.702, -2.753, 7.809], [-3.264, 5.602, 8.146], [-3.271, -0.016, 8.205], [-6.45, 0.003, 8.231], [-4.868, 2.756, 8.275], [-6.462, -3.39, 9.873], [-4.697, -2.74, 9.769], [-3.351, 5.573, 10.091], [-3.377, -0.06, 10.146], [-6.498, -0.069, 10.199], [-4.787, 2.669, 10.227], [-0.036, 0.22, 10.197], [-4.973, 4.591, 10.782], [-1.627, 2.822, 10.672], [-1.981, -1.122, 10.996], [-4.96, -1.133, 10.909], [-1.72, 4.853, 10.982], [-6.057, 1.523, 11.307], [-3.32, 1.635, 11.211], [-6.292, -5.063, 11.828], [-1.168, 2.54, 12.469], [-5.194, -3.106, 12.761], [-2.011, 6.443, 12.896], [-4.867, 3.888, 13.182], [-4.032, -0.717, 13.239], [-1.627, 0.09, 13.244], [-2.532, 4.177, 13.482], [-6.739, 2.45, 13.56], [-6.339, -0.711, 13.895], [-3.792, 1.7, 13.868], [-4.314, 6.036, 14.172], [-0.868, 2.402, 14.856], [-4.966, -2.89, 15.167], [-1.775, 6.448, 15.171], [-5.68, 1.214, 15.3], [-1.65, 0.045, 15.701], [-4.121, -0.573, 15.724], [-4.918, 3.643, 15.614], [-2.424, 4.085, 15.849], [-7.475, 3.167, 16.449], [-6.7, -0.973, 16.579], [-3.004, 1.844, 16.651], [-3.835, 6.036, 16.751], [-4.821, -2.833, 17.583], [-5.553, 1.381, 17.612], [-0.774, 2.27, 17.458], [-1.592, 6.503, 17.618], [-3.81, -0.509, 18.09], [-4.617, 3.788, 18.025], [-1.415, -0.011, 18.375], [-2.265, 4.173, 18.456], [-6.755, 3.301, 19.02], [-5.972, -0.862, 19.117], [-3.392, 1.772, 19.205], [-4.228, 6.002, 19.273], [-0.603, 2.333, 19.89], [-1.456, 6.51, 19.973], [-4.738, -2.86, 20.276], [-5.545, 1.403, 20.28], [-1.253, 0.024, 20.792], [-2.071, 4.223, 20.908], [-3.782, -0.454, 20.66], [-4.526, 3.736, 20.676], [-7.101, 3.273, 21.583], [-6.317, -0.968, 21.713], [-2.638, 1.879, 21.753], [-3.508, 6.187, 21.812], [-4.434, -2.775, 22.664], [-5.225, 1.431, 22.665]]}, "structure_relaxed_in_r2scan": {"lattice_angstrom": [[-1.619, 8.415, 0.0], [-6.478, -5.61, 0.0], [0.226, -0.301, 38.441]], "species": ["Si", "Si", "Si", "Si", "Ru", "Ru", "Ru", "Ru", "Ru", "Ru", "Ru", "Ru", "Ru", "Si", "Si", "Ru", "Si", "Si", "Si", "Zn", "O", "O", "O", "O", "O", "O", "Zn", "Zn", "O", "Zn", "Zn", "Zn", "Zn", "O", "O", "O", "O", "O", "O", "O", "Zn", "Zn", "Zn", "Zn", "Zn", "Zn", "Zn", "O", "O", "O", "O", "O", "O", "O", "Zn", "Zn", "Zn", "Zn", "Zn", "Zn", "Zn", "O", "O", "O", "O", "O", "O", "O", "Zn", "Zn", "Zn", "Zn", "Zn", "Zn", "Zn", "O", "O", "O", "O", "O", "O", "O", "Zn", "Zn", "Zn", "Zn", "Zn", "Zn", "Zn", "O", "O", "O", "O", "O", "O", "O", "Zn", "Zn", "Zn", "Zn", "Zn", "Zn", "Zn", "O", "O", "O", "O", "O", "O", "O", "Zn", "Zn", "Zn", "Zn", "Zn", "Zn", "Zn", "Zn", "O", "O", "O", "O", "Zn", "O", "O", "O", "Zn", "Zn", "Zn", "Zn", "Zn", "Zn", "O", "O", "O", "O", "O", "O", "Zn", "O", "Zn", "Zn", "Zn", "Zn", "Zn", "Si", "Si", "Ru", "Si", "Si", "Si", "Ru", "Ru", "Ru", "Ru", "Ru", "Ru", "Ru", "Si", "Ru", "Si", "Si", "Ru", "Ru", "Si", "Ru", "Ru", "Ru", "Ru", "Ru", "Ru", "Si", "Si", "Si", "Si", "Ru", "Ru", "Ru", "Ru", "Ru", "Ru", "Ru", "Ru", "Si", "Si", "Si", "Si", "Ru", "Ru", "Ru", "Ru", "Ru", "Ru", "Ru", "Ru"], "cartesian_positions_angstrom": [[-7.739, 1.215, -15.982], [-6.948, -2.924, -15.927], [-3.28, -0.036, -15.559], [-4.275, 4.082, -15.427], [-0.958, 0.371, -15.006], [-2.017, 4.511, -14.952], [-6.4, 3.718, -14.164], [-2.451, -1.796, -13.981], [-3.039, 1.932, -14.033], [-5.075, -0.443, -14.068], [-7.302, 1.249, -13.709], [-6.635, -2.811, -13.592], [-4.025, 4.29, -12.983], [-5.15, 2.02, -12.868], [-4.41, -2.692, -12.737], [-2.441, 0.102, -12.577], [-0.098, 0.394, -12.587], [-6.721, -0.611, -12.444], [-2.046, 3.193, -12.308], [-2.594, 6.275, -11.952], [-4.989, 2.185, -11.165], [-4.663, -2.697, -10.98], [-6.173, -5.279, -10.951], [-3.08, -0.019, -10.763], [-6.471, -0.338, -10.766], [-1.768, 2.82, -10.65], [-4.61, 4.887, -10.264], [-6.65, 1.758, -10.202], [-2.955, 5.818, -10.163], [-6.39, -3.563, -10.157], [-4.632, -0.9, -10.108], [-3.368, 1.753, -10.07], [-1.583, 4.595, -9.742], [-4.882, 4.652, -8.306], [-6.494, 1.83, -8.268], [-6.452, -3.693, -8.226], [-4.853, -0.922, -8.183], [-3.29, 1.889, -8.154], [-1.576, 4.607, -7.858], [-1.627, -0.884, -7.799], [-3.264, 5.659, -7.578], [-6.475, -5.598, -7.567], [-4.916, 2.838, -7.552], [-4.819, -2.8, -7.535], [-3.238, 0.01, -7.474], [-6.43, 0.022, -7.443], [-1.624, 2.694, -7.432], [-4.852, -2.803, -5.574], [-6.464, 0.008, -5.494], [-3.273, 0.022, -5.483], [-4.873, 2.817, -5.586], [0.048, 0.022, -5.547], [-1.618, 2.768, -5.484], [-3.256, 5.585, -5.53], [-6.454, -3.749, -4.896], [-1.636, 4.672, -4.929], [-4.854, -0.949, -4.891], [-6.473, 1.882, -4.896], [-1.605, -0.93, -4.985], [-3.271, 1.88, -4.895], [-4.855, 4.678, -4.906], [-6.478, -3.74, -2.929], [-1.619, 4.675, -2.929], [-4.858, -0.935, -2.929], [-6.478, 1.87, -2.929], [-1.619, -0.935, -2.929], [-3.239, 1.87, -2.929], [-4.858, 4.675, -2.929], [-4.858, -2.805, -2.296], [-6.478, 0.0, -2.296], [-3.239, 0.0, -2.296], [-4.858, 2.805, -2.296], [0.0, 0.0, -2.296], [-1.619, 2.805, -2.296], [-3.239, 5.61, -2.296], [-4.858, -2.805, -0.316], [-6.478, 0.0, -0.316], [-3.239, 0.0, -0.316], [-4.858, 2.805, -0.316], [0.0, 0.0, -0.316], [-1.619, 2.805, -0.316], [-3.239, 5.61, -0.316], [-6.478, -3.74, 0.316], [-1.619, 4.675, 0.316], [-4.858, -0.935, 0.316], [-6.478, 1.87, 0.316], [-1.619, -0.935, 0.316], [-3.239, 1.87, 0.316], [-4.858, 4.675, 0.316], [-6.478, -3.74, 2.296], [-1.619, 4.675, 2.296], [-4.858, -0.935, 2.296], [-6.478, 1.87, 2.296], [-1.619, -0.935, 2.296], [-3.239, 1.87, 2.296], [-4.858, 4.675, 2.296], [-4.858, -2.805, 2.929], [-6.478, 0.0, 2.929], [-3.239, 0.0, 2.929], [-4.858, 2.805, 2.929], [0.0, 0.0, 2.929], [-1.619, 2.805, 2.929], [-3.239, 5.61, 2.929], [-4.861, -2.81, 4.938], [-6.503, 0.026, 4.897], [-3.212, -0.002, 4.897], [-4.879, 2.76, 4.898], [-0.004, -0.009, 4.924], [-1.631, 2.817, 4.952], [-3.224, 5.628, 4.905], [-6.489, -3.766, 5.515], [-1.616, 4.712, 5.551], [-4.867, -0.884, 5.457], [-6.493, 1.868, 5.601], [-1.62, -0.934, 5.586], [-3.269, 1.847, 5.534], [-4.816, 4.633, 5.455], [-1.666, 2.818, 7.853], [-4.884, -0.838, 7.411], [-4.774, 4.58, 7.414], [-3.258, 1.843, 7.53], [-1.63, -0.93, 7.569], [-1.633, 8.37, 8.24], [-6.51, 1.864, 7.583], [-1.609, 4.697, 7.563], [-6.5, -3.759, 7.569], [-4.749, -2.758, 7.74], [-3.275, 5.602, 8.201], [-3.277, -0.022, 8.228], [-6.453, 0.0, 8.277], [-4.874, 2.778, 8.244], [-6.314, -3.314, 10.213], [-4.646, -2.692, 9.648], [-3.331, 5.6, 10.142], [-3.348, -0.015, 10.165], [-6.49, -0.113, 10.235], [-4.836, 2.719, 10.181], [-0.07, 0.217, 10.252], [-5.021, 4.649, 10.776], [-1.628, 2.793, 10.79], [-1.94, -1.065, 11.042], [-4.879, -1.155, 10.907], [-1.746, 4.817, 11.058], [-6.044, 1.518, 11.287], [-3.376, 1.721, 11.152], [-6.298, -5.108, 11.906], [-1.179, 2.472, 12.587], [-5.108, -3.129, 12.77], [-1.931, 6.401, 12.966], [-4.78, 3.872, 13.17], [-3.99, -0.752, 13.226], [-1.596, 0.015, 13.396], [-2.435, 4.177, 13.602], [-6.657, 2.424, 13.56], [-6.23, -0.764, 13.993], [-3.718, 1.705, 13.775], [-4.274, 5.976, 14.205], [-0.689, 2.379, 14.93], [-4.851, -2.825, 15.264], [-1.571, 6.431, 15.23], [-5.538, 1.235, 15.345], [-1.367, 0.075, 15.832], [-3.839, -0.474, 15.67], [-4.668, 3.639, 15.621], [-2.171, 4.127, 15.954], [-7.221, 3.214, 16.502], [-6.434, -1.037, 16.642], [-2.839, 1.879, 16.667], [-3.697, 6.05, 16.768], [-4.62, -2.843, 17.669], [-5.435, 1.346, 17.684], [-0.611, 2.272, 17.524], [-1.466, 6.49, 17.653], [-3.624, -0.474, 18.068], [-4.391, 3.731, 18.052], [-1.233, -0.012, 18.43], [-2.047, 4.191, 18.516], [-6.518, 3.339, 19.069], [-5.707, -0.887, 19.186], [-3.168, 1.792, 19.206], [-4.011, 6.003, 19.273], [-0.349, 2.346, 19.928], [-1.111, 6.544, 19.987], [-4.482, -2.863, 20.32], [-5.262, 1.442, 20.316], [-0.943, 0.041, 20.837], [-1.764, 4.244, 20.946], [-3.468, -0.435, 20.6], [-4.224, 3.767, 20.654], [-6.82, 3.318, 21.644], [-6.021, -0.969, 21.784], [-2.438, 1.885, 21.761], [-3.283, 6.182, 21.821], [-4.181, -2.763, 22.721], [-4.992, 1.464, 22.723]]}}], "notes_on_the_results": {"notes": ["at electron barriers under 0.37 eV the Fermi level is inside r²SCAN's own conduction band, whose electrons may hold the barrier up", "the search could add or remove atoms at the chemical potentials given, as if from a reservoir, and the interface energy includes what that gained; had the two crystals been their only source, with pure elements left over, the same cells would give 1.82 J/m², or less if those elements reacted in turn"]}, "run_times": ["structure search with the learned potential PET-MAD (195 atoms): 1,060 s on 16 vCPUs (AMD EPYC).", "r²SCAN relaxation in our DFT code (195 atoms): 549 s on 16 vCPUs (AMD EPYC).", "r²SCAN single point in our DFT code (195 atoms): 1,372 s on 16 vCPUs (AMD EPYC)."]}